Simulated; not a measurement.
{"formula": "Ag2SiS3", "space_group": "C2/c", "property": "large polarons", "method": {"name": "r²SCAN, by Fröhlich's model and Feynman's solution of it, from the band masses, the Born charges and the vibrations at Γ", "program": "dft", "known_error": "In our tests on six simple semiconductors and halides, the electrons' coupling lay within 20% of the value that follows from measurements in five (listed by Devreese, arXiv:cond-mat/0004497) and was half of it in CuCl (whose measured phonon we took from memory), and holes, edges of d or f bands and compounds of Pb, Bi or Po weren't tested."}, "notes": ["Masses are in electron masses, at the polar phonons' energy from each band edge, and α is the Fröhlich coupling. The model leaves out short-range forces, which can trap a carrier whatever its α.", "Here k is in the reciprocal vectors of the cell that is given.", "The remaining notes are on the crystal's structure and ground state.", "r²SCAN puts Cu's and Ag's filled d levels too high, so such a compound's gap is typically 0.6 to 1.1 eV too narrow, and can close."], "caution": "Some of these results are doubtful; see the notes after them.", "values": {"electron_frohlich_coupling": null, "electron_polaron_binding_meV": null, "electron_polaron_mass_m_e": null, "hole_frohlich_coupling": null, "hole_polaron_binding_meV": null, "hole_polaron_mass_m_e": null, "mean_longitudinal_polar_phonon_meV": null}, "structure": {"cell": {"a": 11.406, "b": 7.126, "c": 6.339, "beta": 95.14}, "sites": [["Ag", "8f", 0.1649, 0.0137, 0.0044], ["Si", "4e", 0, 0.4207, 0.25], ["S", "4e", 0, 0.118, 0.25], ["S", "8f", 0.1236, 0.431, 0.9654]], "relaxed_in": "r²SCAN", "starting_structure": "a calculated one from the Alexandria database"}, "ground_state": {"method": "r²SCAN", "program": "dft", "energy_above_hull_meV_per_atom": 108, "magnetic_order": "none"}, "notes_on_the_results": {"notes": ["A polar vibration is so soft that the coupling depends on small errors in the forces. The lowest polar one lies at 28 cm⁻¹, and its kinetic energy is 89% Ag. Adding (2.5 meV)² to the square of each vibration's energy changes the coupling by more than our limit of 8%.", "ε∞ is 6.46 and ε₀ is 13.4, and 1/ε∞ − 1/ε₀, as a mean over directions, is 0.0775. The longitudinal polar modes that screen most lie between 5 and 68 meV. One mean stands for them only roughly. Of all this, only ε∞ counts as a value.", "Electrons, at Γ: the conductivity mass is 0.22, and α uses ⟨√m⟩² = 0.23. Summed over the polar modes, α is 1.06, and with a mean phonon of 21 meV the length √(ħ/2mω) is 28.0 Å. The polaron is bound by 22.8 meV, and its mass is 0.27. None of these numbers for the electrons counts as a value, since they rest on that soft vibration.", "Holes, at the zone-boundary point k = (1, 0, 0): the conductivity mass is 1.6, and α uses ⟨√m⟩² = 1.9. Summed over the polar modes, α is 3.05, and with a mean phonon of 21 meV the length √(ħ/2mω) is 9.7 Å. The polaron is bound by 66.4 meV, and its mass is 3.9. With the band's anisotropy, the coupling is taken to add to the polaron's mass as α = 3.83 would in a round band. By direction and band, the masses run from about 0.83 to 7.4 or more, so one mass stands for them only roughly. None of these numbers for the holes counts as a value, since they rest on that soft vibration, and since in r²SCAN another valley at Γ, or a flat stretch of the band, lies within 0.05 eV of their edge, and the model leaves that out.", "The lowest vibration at Γ, at 15 cm⁻¹, is too near zero to tell whether the crystal would distort.", "With so narrow a calculated gap, ε∞ and a light band's mass can be far off, and the polarons' values with them.", "The remaining notes are on the crystal's structure and ground state.", "Another structure of this formula, one from the Materials Project in space group P2_1/c, lies 105 meV per atom below the crystal."]}, "run_times": {"this_property": ["r²SCAN DFPT Γ-point phonons, permittivity and Born charges with their ground state (12 atoms, 90 k-points, further k-points of its own for the field's response): 2.1 min on 16 vCPUs (Intel Xeon).", "r²SCAN DFPT Γ-point phonons with their ground state (12 atoms, 360 k-points): 2.7 min on 16 vCPUs (Intel Xeon).", "r²SCAN single point with band energies, 2 runs (12 atoms, 48 k-points, bands at 105 k-points): 6 to 18 s each on 16 vCPUs.", "r²SCAN single point with band energies, 2 runs (12 atoms, 48 k-points, bands at 5 k-points): 10 to 11 s each on 4 vCPUs (Intel Xeon).", "Together these used 86 vCPU-minutes."]}}